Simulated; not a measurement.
{"formula": "V5Si3", "space_group": "I4/mcm", "property": "a calculation that gave no result", "of": {"calculation": "a search for hops in a learned potential", "settings": {"ion": "V", "by": "interstitial"}}, "method": {"name": "a search for hops in a learned potential, for the crystal as relaxed in r²SCAN", "program": "UPET 0.3.1, and the DFT code"}, "structure": {"cell": {"a": 9.351, "c": 4.697}, "sites": [["V", "4b", 0, 0.5, 0.25], ["V", "16k", 0.0745, 0.2246, 0], ["Si", "4a", 0, 0, 0.25], ["Si", "8h", 0.1659, 0.6659, 0]], "relaxed_in": "r²SCAN", "starting_structure": "a measured one from the Crystallography Open Database"}, "ground_state": {"method": "r²SCAN", "program": "dft", "energy_above_hull_meV_per_atom": 0, "magnetic_order": "none"}, "notes_on_the_results": {"notes": ["No barrier is given for interstitial V, since the search in the learned potential failed to reach the saddle of a hop that may decide the barrier, and a second search, in PET-OMat, gave no sound path either. So DFT had no sound path to calculate. The search ran in the learned potential PET-MAD, in a supercell of 48 atoms that repeats every 9.4 Å, with the crystal's lattice held. The interstitial and its saddles were then relaxed again in a cell of 288 atoms (16.4 Å), whose energies are given. The interstitial can rest in several forms. Form A is at (0.16, 0.34, 0.25), with 3 V at 2.05 to 2.36 Å and 1 Si at 2.14 Å. Form B, which is 0.10 eV higher, is at (0.21, 0.21, 0.25), with 2 V at 2.08 Å and 2 Si at 2.24 Å. Energies are counted from the interstitial's lowest form. The interstitial's lowest hops are one from form B to form B, of 1.14 Å in the ab plane, with its saddle at 0.17 eV; one from form A to form B, in which 2 atoms move together, by 1.69 and 1.67 Å, at 0.66 eV; one from form A to form A, in which 2 atoms move together, by 1.67 and 1.67 Å, at 0.66 eV; one from form A to form B, of 1.25 Å along ⟨210⟩, at 0.66 eV in the smaller cell; one from form A to form A, in which 2 atoms move together, by 2.76 and 1.91 Å, at 0.68 eV. A saddle that is given only for the smaller cell couldn't be followed into the larger. Of 40 candidate hops, 21 were followed to a saddle. As the potential relaxes them, without DFT, the hops that it followed to a saddle cross the crystal along c at 0.66 eV, which is at best an upper limit. That figure doesn't count as a value. Halfway along, and roughly relaxed by the potential in the smaller cell, one hop whose saddle wasn't reached lies at 0.21 eV. The search broke down there, so that is no result. Its band had its highest image at 3.66 eV when given up, which is no result either. The search was then repeated with PET-OMat as the potential. As the potential relaxes them, without DFT, the hops that it followed to a saddle cross the crystal along ⟨110⟩ at 0.53 eV, which is at best an upper limit. That figure doesn't count as a value. Halfway along, and roughly relaxed by the potential in the smaller cell, one hop whose saddle wasn't reached lies at 0.25 eV. The search broke down there, so that is no result. Its band had its highest image at 18.31 eV when given up, which is no result either. Every barrier, place, length and energy here, but the perfect crystal's, comes from structures that the learned potential relaxed and DFT didn't. Fixed settings of the search for hops, unless a run says otherwise: BFGS relaxes the defect's forms to 0.015 eV/Å or for 150 steps, whichever comes first. Each hop is first relaxed halfway along, in up to 5 of the roomiest ways past the atoms in between. Only hops that may bear on a barrier, and a few more, get a band, by one of those ways. Another way gets one only if its middle lies below that band's top, so a lower way can be missed. A band starts with 5 to 9 images between its ends, and has springs of 1 eV/Å² and the improved tangent. FIRE moves it to 0.3 eV/Å or for 25 steps, and then, with its top image climbing and looser limits for the others, to 0.04 eV/Å or for 80 steps. A band that passes a resting place is split there. A top image that hasn't settled is then moved on its own, by BFGS. A hop is given up if its ends relax to other places, if over 0.12 eV/Å is left on its top image, or if an atom jumps over 2.2 Å between images. In a larger cell BFGS relaxes each form and saddle to 0.01 eV/Å or for 110 steps, with a saddle kept from moving along its band. Any band still running 120 minutes into the search is stopped, and so is any relaxation at 180 minutes. Within one search, any second potential only recalculates the energies, with no atom moved, and its figures aren't given here."]}, "run_times": {"this_calculation": ["The learned potential PET-MAD, relaxations and nudged elastic bands for an interstitial's hops, then single points of the smaller cell in PET-OMat (49 atoms, at least 21 paths, minima and saddles relaxed again with 289 atoms): 86 min on 16 vCPUs (Intel Xeon).", "The learned potential PET-OMat, relaxations and nudged elastic bands for an interstitial's hops, then single points of the smaller cell in PET-MAD (49 atoms, at least 22 paths, minima and saddles relaxed again with 289 atoms): 42 min on 16 vCPUs (Intel Xeon).", "Together these used 34 vCPU-hours."]}}